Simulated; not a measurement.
{"step": "H2* → 2 H*", "covered_by": "H*, 15 in the cell, or 13.5 a nm²", "face": "Mo(321)", "about": "Part of a network of reactions for the thermal atomic layer deposition of Mo on itself. The slab was cut from the crystal at rev-vdW-DF2's lattice (a = 3.149 Å), and is 8.2 Å thick, with its lowest 45% of atoms held. It has narrow (110) terraces, between close-packed steps. In rev-vdW-DF2's tests of this slab with Cl, CO and an adatom, a finer k-mesh than the energies' moved an energy of adsorption by up to 0.02 eV (0.9%), a wider cell (where the site was the same) by 0.010 eV (0.5%), and more held layers by 0.007 eV (0.4%), where the percentages are of those energies' mean size.", "method": "Plane-wave PAW DFT in our DFT code. rev-vdW-DF2 made the structures and vibrations, from starts that learned potentials proposed, and r²SCAN+rVV10, optB88-vdW and RPBE are single points on those structures. optB88-vdW is close kin to rev-vdW-DF2, so their agreement shows little. RPBE has no dispersion, so it binds large fragments too weakly, to the slab and to each other. A star marks what is adsorbed. Energies are electronic, with no zero-point energy unless they say so. PET-MAD ran with D3 dispersion. The slab is Mo66, with its lowest 30 atoms held, in a cell of 1.11 nm² by 22.5 Å, with a dipole correction. Its k-mesh is 2×2 shifted for structures and 3×3 for energies, which are extrapolated from a Gaussian smearing of 0.2 eV. Each energy had a search for lower electronic states. rev-vdW-DF2's also tested for a magnet, and the other methods have spin only where it found one. In a bond or a structure the slab's atoms are marked (s) and the layer's (l), and z is from the slab's highest atom under the layer alone. Atoms count as bonded within 1.22 times the sum of their covalent radii plus 0.1 Å, and hollows of different stacking aren't told apart. Wavenumbers are with the slab held still, so by the reduced mass the stretch of a bond to one of its atoms is too low, by up to about half where that atom is much the lighter. The layer is held still too, so the stretch of a heavy atom's bond to one of its light atoms can be several times too low. The layer's copies are spectators, and whatever the equation names is added to them. Every structure has that same count, which stay whole on the slab but are arranged anew, and its energy is taken against the layer alone, as its own search arranged it, which needn't be the lowest way. What is added can squeeze the spectators into the rest of a small cell, which can cost more than on a wide face at this coverage. Only a metal atom that is added, bare or in a complex, may bond to spectators, and not if one of its ligands is their like. Any other bond to one counts as another species, and so as another step. Whether such a layer would form, or last at a process's temperature, isn't tested here. Each reactant and product is at its lowest found, in a cell of its own with the whole layer. But H2* was sought by landing the free molecule, so a lower form may lie behind a barrier. A path may pass through such a form, and the values still count from the given one.", "the_layer_alone_in_rev-vdW-DF2": {"copies_by_their_bonds": {"H to 3 Mo": 12, "H to 2 Mo": 3}}, "search": "The learned potential PET-MAD began 18 scans and 40 guesses with the bonds half made, tried tops in 64 further arrangements of the spectators, and refined the lowest. DFT tried 3 of its lowest paths, and a lower one may exist. Moves between sites, of the spectators too, are taken to be faster than the step.", "known_errors": ["Against 15 barriers of small molecules on Ru, Rh, Ir and NiAl, derived from measurements (three are those of functionals that match molecular beams, one of them RPBE), the mean absolute error was 0.41 eV (46% of the mean size) in rev-vdW-DF2, 0.50 (55%) in r²SCAN+rVV10, 0.35 (39%) in optB88-vdW and 0.16 (18%) in RPBE. On average rev-vdW-DF2 put the 7 from the gas 0.56 eV (77%) too low, the 5 splittings on the surface 0.29 eV (31%) too low and the 3 recombinations 0.28 eV (22%) too high. In rev-vdW-DF2, 29 differences between them of over 0.2 eV (0.87 on average) were 58% off, and 86% had the right sign. So rev-vdW-DF2 missed our pass mark (0.2 eV and 25%, with differences under 50% off and 85% right in sign). RPBE met it. Trends between faces are barely tested. No measured case had a halogen, a precursor or a large ligand, or was on Mo or a silicide.", "That check is of clean faces. Among spectators only two values were checked, water's binding among O on Ru and CO's barrier to burning among O on Rh (with 0.44 of a layer, against the measured 0.5), and the mean absolute error was 0.18 eV (20% of the mean size) in rev-vdW-DF2, 0.33 (37%) in r²SCAN+rVV10, 0.18 (21%) in optB88-vdW and 0.27 (30%) in RPBE. These are too few for a pass.", "A lower arrangement may exist. A fragment that is no step's reactant has seldom had such a start.", "Of 161 random states and tops on covered faces, a search twice as long from another seed found one lower by over 0.1 eV for 29 (18%), by 1.12 eV at most, and only a higher one for 25. It found one for 1 of the 2 that had none.", "In 14 random cases with no spin in the narrower cells, VASP's r²SCAN+rVV10 gave the saddles' heights over their two ends within 0.008 eV of this program's on average (1.0% of their mean size), and 0.04 eV at worst."], "outcome": "The top is a saddle that was converged on DFT's forces, with a negative curvature along its mode. DFT relaxations from its two sides gave the structures before and after it. Those could stop at 0.05 eV/Å, so either may be a shelf and no true minimum.", "top_above_the_reactants_eV": {"covered": {"rev-vdW-DF2": 0.09, "r²SCAN+rVV10": 0.05, "optB88-vdW": 0.11, "RPBE": 0.09, "range": "0.06 eV, of values near zero (0.06 eV without RPBE)"}, "clean": {"rev-vdW-DF2": 0.04, "r²SCAN+rVV10": 0.01, "optB88-vdW": 0.05, "RPBE": 0.03}}, "top_above_the_free_molecule_eV": {"covered": {"rev-vdW-DF2": -0.13, "r²SCAN+rVV10": -0.26, "optB88-vdW": -0.01, "RPBE": 0.14, "range": "0.40 eV, 296% of their mean size (0.25 eV without RPBE)", "signs": "differ, but only by RPBE's"}, "clean": {"rev-vdW-DF2": -0.4, "r²SCAN+rVV10": -0.56, "optB88-vdW": -0.35, "RPBE": -0.24}}, "top_above_the_products_eV": {"covered": {"rev-vdW-DF2": 0.73, "r²SCAN+rVV10": 0.79, "optB88-vdW": 0.72, "RPBE": 0.68, "range": "0.11 eV, 15% of their mean size (0.07 eV without RPBE)"}, "clean": {"rev-vdW-DF2": 1.13, "r²SCAN+rVV10": 1.23, "optB88-vdW": 1.15, "RPBE": 1.13}}, "reaction_energy_eV": {"covered": {"rev-vdW-DF2": -0.64, "r²SCAN+rVV10": -0.74, "optB88-vdW": -0.6, "RPBE": -0.59, "range": "0.15 eV, 23% of their mean size (0.14 eV without RPBE)", "signs": "agree"}, "clean": {"rev-vdW-DF2": -1.09, "r²SCAN+rVV10": -1.22, "optB88-vdW": -1.1, "RPBE": -1.1}}, "rise_of_the_top_from_the_clean_face_eV": {"rev-vdW-DF2": 0.28, "r²SCAN+rVV10": 0.3, "optB88-vdW": 0.34, "RPBE": 0.38, "range": "0.10 eV, 31% of their mean size (0.06 eV without RPBE)", "signs": "agree"}, "entrance": "PET-MAD pressed the molecule through the layer onto the slab and lifted it off in several ways, and DFT relaxed only the highest point of the lowest one or two, with the height of its centre held and springs that keep its bonds from stretching far, which can raise it. A point whose layer then moved by over 0.8 Å is passed over, so the easiest way in may be lower. It lay 3.2 Å from the slab, and at -0.03 eV against the free molecule in rev-vdW-DF2. So no clear barrier over the gas was seen, but the potential may hide one further in.", "rates": {"about": "By transition-state theory, at kT/h over the highest in free energy of the top and the two sides, with no tunnelling, diffusion or count of equivalent paths. Where two fragments meet, a constant is per site, and is to be multiplied by both coverages. The adsorbate's atoms vibrate harmonically on a rigid slab, with imaginary modes and those under 50 cm⁻¹ raised to that, which understates the entropy of what is loosely bound. They leave out the layer's own vibrations and the entropy of its arrangements.", "°C": [200, 300, 400], "forward": {"rev-vdW-DF2_zero_point_change_to_the_top_eV": -0.09, "rev-vdW-DF2_prefactor_over_the_top_at_300_°C_per_s": "5.6e+12", "log10_rate_constant_per_s": {"rev-vdW-DF2": [12.7, 12.8, 12.8], "r²SCAN+rVV10": [13.0, 13.1, 13.0], "optB88-vdW": [12.4, 12.5, 12.6], "RPBE": [12.7, 12.7, 12.8], "range": [0.6, 0.6, 0.4], "range_without_RPBE": [0.6, 0.6, 0.4]}}, "backward": {"rev-vdW-DF2_zero_point_change_to_the_top_eV": -0.07, "rev-vdW-DF2_prefactor_over_the_top_at_300_°C_per_s": "2.0e+13", "log10_rate_constant_per_s": {"rev-vdW-DF2": [6.1, 7.5, 8.4], "r²SCAN+rVV10": [5.4, 6.9, 8.0], "optB88-vdW": [6.3, 7.6, 8.5], "RPBE": [6.7, 7.9, 8.8], "range": [1.3, 1.0, 0.8], "range_without_RPBE": [0.9, 0.7, 0.5]}}, "from_the_gas": {"about": "Of an ideal gas that is trapped at every collision, and then either leaves or takes this step, on 15 sites a nm². It assumes a free way to where the path begins, which may be a ready hole in the layer, so the real chance may be orders of magnitude lower.", "collisions_per_site_and_s_at_10_Pa": [57000.0, 52000.0, 48000.0], "log10_chance_per_collision_if_the_way_in_is_free": {"rev-vdW-DF2": [-0.5, -0.7, -0.8], "r²SCAN+rVV10": [0.0, -0.1, -0.2], "optB88-vdW": [-1.6, -1.6, -1.6], "RPBE": [-3.2, -2.9, -2.7], "range": [3.2, 2.8, 2.5], "range_without_RPBE": [1.6, 1.5, 1.4]}}}, "in_rev-vdW-DF2": {"apart": {"H2*": "H to 1 Mo (×2)", "H*": "H to 3 Mo"}, "along_the_path": {"before": {"eV_against_the_top_on_the_structures_mesh": -0.08, "parting_H1–H2_Å": 0.85, "bonded": "H to 1 Mo (×2)"}, "top": {"eV_against_the_top_on_the_structures_mesh": 0.0, "parting_H1–H2_Å": 1.14, "bonded": "H to 1 Mo (×2)"}, "after": {"eV_against_the_top_on_the_structures_mesh": -0.26, "parting_H1–H2_Å": 2.06, "bonded": "H to 1 Mo; H to 3 Mo"}}, "at_the_top": {"bonds_to_the_slab_Å": {"H1–Mo(s)": [1.79], "H2–Mo(s)": [1.82]}, "bader_charge_e": -0.35, "bader_charges_e": {"H1": -0.17, "H2": -0.18}, "work_function_eV": {"the_layer_alone": 4.94, "with_it": 4.89}, "wavenumbers_cm-1": "796i 313 495 727 1552 1679", "to_the_nearest_spectators_Å": ["H1–H(l) 2.21", "H2–H(l) 2.25", "H2–H(l) 2.37"], "structure_Å": "H1 0.00 0.00 1.57; H2 -0.36 0.75 0.80; Mo(s) -0.30 -0.90 0.06; H(l) 1.56 -0.94 0.31; H(l) 0.94 2.36 -0.08; H(l) -2.12 -0.82 0.74"}}, "doubts": ["Some of these results are doubtful; see the notes after them."], "notes_on_the_results": {"doubts": ["On PET-MAD 8 of 40 starts of H2* on the clean face broke up, so it may split as it lands. Its state is only the lowest that stayed whole."]}, "run_times": ["a search for a fragment's layers with the learned potential PET-MAD (92 atoms): 1,230 s on 16 vCPUs (AMD EPYC).", "anneals by molecular dynamics, and relaxations with a learned potential, and not DFT (81 atoms): 141 s on one shared H100.", "relaxations with a learned potential, and not DFT (81 atoms): 1 s on one shared H100.", "rev-vdW-DF2 relaxation of a slab in our DFT code, 4 runs (81 atoms): 65 to 93 s each on 16 vCPUs (AMD EPYC).", "rev-vdW-DF2 single point on a slab in our DFT code, with a search for lower electronic states, 3 runs (81 to 83 atoms): 82 to 436 s each on 16 vCPUs (AMD EPYC, Intel Xeon).", "a search for a fragment's poses with the learned potential PET-MAD (68 atoms): 191 s on 16 vCPUs (AMD EPYC).", "a search for a step's saddles with the learned potential PET-MAD, 2 runs (68 to 83 atoms): 224 to 1,236 s each on 16 vCPUs (AMD EPYC, Intel Xeon).", "a search for a fragment's poses among spectators with the learned potential PET-MAD (83 atoms): 527 s on 16 vCPUs (Intel Xeon).", "rev-vdW-DF2 search for a saddle and its ends in our DFT code, with the learned potential PET-MAD choosing the steps (83 atoms): 1,465 s on 16 vCPUs (Intel Xeon).", "r²SCAN+rVV10 single point on a slab in our DFT code, with a search for lower electronic states, 2 runs (81 to 83 atoms): 194 to 292 s each on 16 vCPUs (AMD EPYC).", "optB88-vdW single point on a slab in our DFT code, with a search for lower electronic states, 2 runs (81 to 83 atoms): 56 to 71 s each on 16 vCPUs (AMD EPYC).", "RPBE single point on a slab in our DFT code, with a search for lower electronic states, 2 runs (81 to 83 atoms): 42 to 60 s each on 16 vCPUs (AMD EPYC).", "rev-vdW-DF2 force constants of an adsorbate by finite differences in our DFT code (83 atoms): 178 s on 16 vCPUs (AMD EPYC)."]}